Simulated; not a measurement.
{"formula": "TlTeF5", "space_group": "Pnma", "property": "relaxed structure and formation energy", "method": {"name": "r²SCAN+rVV10", "program": "our DFT code", "known_error": "On layered crystals in our tests, it missed measured formation enthalpies by 0.08 eV per atom and volumes by 1.9% on average; but in 131 F-rich crystals, r²SCAN+rVV10, mostly without a U, made every volume smaller than the measured one, by 6% on average. Its competing phases and elements may have used any of our builds. Put on one zero, their energies agreed within 0.13 meV per atom in nine of ten, but about one magnetic run in fifty ended in another state."}, "notes": ["A learned potential took the relaxation's first steps, and DFT finished it. No distortion of lower symmetry was looked for, except any that an order of spins or orbitals brings, so the crystal may be unstable against one.", "The values with spin–orbit coupling rest on a further run, with no atom moved. All the others leave it out. In our tests on six compounds, our DFT code and VASP differed by 0.01 eV per atom on average in the coupling's effect on the formation energy.", "The hull is built from a list of measured and predicted phases of these elements, in the same method. Most of those were relaxed by a learned potential and then loosely by DFT, which in a few left the potential's cell as it was.", "Without spin–orbit coupling, which lowers free atoms of Tl, Pb, Bi and Po, the cohesive energy is too high.", "A label such as F1 counts that element's sites, in the structure's order.", "The formation energy is relative to hcp Tl, trigonal Te and F₂ molecules.", "Our list of phases has no other structure of this formula, so none was compared.", "Without spin–orbit coupling, the gap in r²SCAN+rVV10 of a halide of Tl or Pb is typically about 10% too narrow.", "With spin–orbit coupling a gap in r²SCAN+rVV10 is usually too narrow, so it needn't be nearer the real one than the gap without."], "values": {"formation_energy_eV_per_atom": -2.248, "energy_above_hull_meV_per_atom": 0, "cohesive_energy_eV_per_atom": 3.58, "band_gap_eV": 4.93, "gap_is_direct": false, "least_direct_gap_eV": 5.32, "density_g_per_cm3": 6.08, "volume_Å3_per_atom": 16.66, "magnetic_order": "none", "formation_energy_with_spin_orbit_eV_per_atom": -2.208, "band_gap_with_spin_orbit_eV": 4.78, "least_direct_gap_with_spin_orbit_eV": 5.13, "dimensions_of_bonding": 2, "is_polar": false, "nearest_neighbours_Å": {"Te–F": 1.92, "Tl–F": 2.8}, "neighbours": {"Tl": "12 F at 2.80 to 3.29 Å [distorted TlF₁₂ anticuboctahedron]", "Te": "5 F (1 at 1.92, 2 at 1.97 and 2 at 2.01 Å)", "F1": "1 Te at 1.92 Å and 4 Tl (3 at 3.10 and 1 at 3.29 Å)", "F2": "1 Te at 2.01 Å and 3 Tl (1 at 2.80, 1 at 2.97 and 1 at 3.00 Å)", "F3": "1 Te at 1.97 Å and 1 Tl at 2.89 Å (Te–F–Tl 104°)"}, "lowest_mixture_of_other_formulas": [{"formula": "TeF4", "space_group": "P2_12_12_1", "share_of_atoms": 0.714, "formation_energy_eV_per_atom": -2.272, "structure_is_from": "the Materials Project"}, {"formula": "TlF", "space_group": "Pbcm", "share_of_atoms": 0.286, "formation_energy_eV_per_atom": -1.889, "structure_is_from": "the Materials Project"}], "energy_above_that_mixture_meV_per_atom": -86}, "measured": ["Measured at an unlisted temperature: a = 16.823 Å, b = 6.222 Å and c = 4.795 Å (Guillet et al., Journal of Fluorine Chemistry 103, 13, 2000; COD 1521092). The relaxed volume is 7.0% smaller. In the measured cell, the relaxed fractional coordinates put every atom within 0.17 Å of its measured place.", "Measured: volume 17.93 Å³/atom (diffraction)."], "structure": {"cell": {"a": 16.563, "b": 6.104, "c": 4.615}, "sites": [["Tl", "4c", 0.0596, 0.25, 0.1858], ["Te", "4c", 0.3336, 0.25, 0.0358], ["F", "4c", 0.4262, 0.25, 0.7856], ["F", "8d", 0.0965, 0.5147, 0.7086], ["F", "8d", 0.1991, 0.5294, 0.2464]], "relaxed_in": "r²SCAN+rVV10", "before_relaxation": {"source": "a measured one from the Crystallography Open Database", "space_group": "Pnma", "cell": {"a": 16.823, "b": 6.222, "c": 4.795}, "sites": [["Tl", "4c", 0.0634, 0.25, 0.1766], ["Te", "4c", 0.335, 0.25, 0.0475], ["F", "4c", 0.4238, 0.25, 0.803], ["F", "8d", 0.0965, 0.525, 0.714], ["F", "8d", 0.1978, 0.533, 0.281]]}}, "notes_on_the_results": {"notes": ["Its volume ends 7% smaller than in the measured structure from which it began. The calculation leaves out thermal and zero-point expansion.", "Through its 12 F, Tl shares faces with 6 Tl and 3 Te, and corners with 2 Tl and 3 Te. Through its 5 F, Te shares faces with 3 Tl, and corners with 3 Tl.", "The strongest bonds, judged by their lengths, form layers, and the shortest contact between those is F–F at 2.88 Å.", "No moments survive from a start with parallel spins.", "The band gap is indirect, from Γ to the zone-boundary point k = (0.5, 0, 0.5). The least direct gap lies at a point near k = (0.16, 0, 0.38). Here k is in the reciprocal axes of the conventional cell."]}, "run_times": {"relaxation_and_ground_state": ["Our DFT code, r²SCAN+rVV10 single point (28 atoms, 24 k-points, spin-polarised): 13 s on 16 vCPUs (AMD EPYC).", "Our DFT code, r²SCAN+rVV10 single point (28 atoms, 16 k-points): 17 s on 4 vCPUs (AMD EPYC).", "Our DFT code, r²SCAN+rVV10 relaxation, 2 runs (28 atoms): 15 s (84 k-points, 2 steps) and 21 s (24 k-points, 9 steps) on 16 vCPUs (AMD EPYC).", "Our DFT code, r²SCAN+rVV10 single point with band energies, 3 runs (28 atoms, 24 k-points): from 8 s (bands at 10 k-points) to 13 s (bands at 28 k-points) on 16 vCPUs (AMD EPYC), summing to 34 s.", "Our DFT code, r²SCAN+rVV10+SOC single point with band energies, 2 runs (28 atoms, 16 k-points): 24 s (with a search for the band edges over many further k-points) and 26 s (bands at 15 k-points) on 16 vCPUs (AMD EPYC).", "Together these used 37 vCPU-minutes."]}}